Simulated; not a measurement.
{"formula": "LiGaRh4O8", "space_group": "F-43m", "property": "large polarons", "method": {"name": "r²SCAN, by Fröhlich's model and Feynman's solution of it, from the band masses, the Born charges and the vibrations at Γ", "program": "dft", "known_error": "In our tests on six simple semiconductors and halides, the electrons' coupling lay within 20% of the value that follows from measurements in five (listed by Devreese, arXiv:cond-mat/0004497) and was half of it in CuCl (whose measured phonon we took from memory), and holes, edges of d or f bands and compounds of Pb, Bi or Po weren't tested."}, "notes": ["Masses are in electron masses, at the polar phonons' energy from each band edge, and α is the Fröhlich coupling. The model leaves out short-range forces, which can trap a carrier whatever its α.", "The remaining notes are on the crystal's structure and ground state.", "In our tests on compounds of Rh, Ir, Pd, Pt or Au with oxygen or a halogen, the gap in r²SCAN was typically 30 to 50% narrower than HSE06's, which may itself be too wide."], "caution": "Some of these results are doubtful; see the notes after them.", "structure": {"cell": {"a": 8.472}, "sites": [["Li", "4a", 0, 0, 0], ["Ga", "4c", 0.25, 0.25, 0.25], ["Rh", "16e", 0.6269, 0.6269, 0.6269], ["O", "16e", 0.3792, 0.3792, 0.3792], ["O", "16e", 0.8637, 0.8637, 0.8637]], "relaxed_in": "r²SCAN", "starting_structure": "a calculated one from the Materials Cloud three-dimensional crystals database, as copied in the data set Massive Atomic Diversity"}, "values": {"electron_frohlich_coupling": 0.54, "electron_polaron_binding_meV": 40, "electron_polaron_mass_m_e": 0.64, "hole_frohlich_coupling": 1.33, "hole_polaron_binding_meV": 99, "hole_polaron_mass_m_e": 6.2, "mean_longitudinal_polar_phonon_meV": 73}, "ground_state": {"method": "r²SCAN", "program": "dft", "energy_above_hull_meV_per_atom": 11, "magnetic_order": "none"}, "notes_on_the_results": {"notes": ["ε∞ is 6.56 and ε₀ is 9.97, and 1/ε∞ − 1/ε₀, as a mean over directions, is 0.0522. The longitudinal polar modes that screen most lie between 63 and 79 meV.", "Electrons, at X: the conductivity mass is 0.59, and α uses ⟨√m⟩² = 0.57. Summed over the polar modes, α is 0.54, and with a mean phonon of 73 meV the length √(ħ/2mω) is 9.6 Å. The polaron is bound by 39.6 meV, and its mass is 0.64.", "Holes, at X: the conductivity mass is 4.7, and α uses ⟨√m⟩² = 3.5, over 2 bands. Summed over the polar modes, α is 1.33, and with a mean phonon of 73 meV the length √(ħ/2mω) is 3.9 Å. The polaron is bound by 99.0 meV, and its mass is 6.2. With the band's anisotropy, the coupling adds to the polaron's mass, to first order, as α = 1.52 would in a round band. By direction and band, the masses run from about 2.4 to 13 or more, so one mass stands for them only roughly. So heavy a carrier, with so short a length, may really be a small polaron, which this model doesn't describe. Many carriers would lie further from the edge than the band was followed, so the conductivity mass and the polaron's mass are rough. Another valley at Γ, 0.15 eV further from the gap, is left out.", "Each band within 0.12 eV of an edge is calculated out to 0.4 Å⁻¹ from it, and interpolated smoothly between the calculated directions. The conductivity mass is from the carriers' mean squared speed in those bands, by Boltzmann's weights. Their kT is set to two fifths of the phonons' energy, so that a parabolic band's current would be carried at that energy.", "For the coupling and the range of masses, a band is taken as a parabola in each direction, which understates α and the polaron's mass where it flattens further out. Where it doesn't reach the phonons' energy, the parabola is fitted where it comes nearest to that, and is rough. In the coupling, a split-off band counts by its Boltzmann factor at 300 K, or is left out if it's over 0.04 eV away and flat in some direction. A polaron's mass is the conductivity mass times the factor that Feynman's whole solution gives for the ellipsoid that best fits its band.", "With so narrow a calculated gap, ε∞ and a light band's mass can be far off, and the polarons' values with them."]}, "run_times": {"this_property": ["r²SCAN DFPT Γ-point phonons, permittivity and Born charges with their ground state (14 atoms, 6×6×6 k-mesh, further k-points of its own for the field's response): 51 s on 16 vCPUs (AMD EPYC).", "r²SCAN single point with band energies, 4 runs (14 atoms, 4×4×4 k-mesh): from 6 s (bands at 2 k-points) to 19 s (bands at 56 k-points) on 4 vCPUs (AMD EPYC), summing to 38 s.", "Together these used 16 vCPU-minutes."]}}